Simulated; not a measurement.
{"property": "migration barrier of a dopant or an impurity", "host": "GeO2", "host_structure": "α-quartz", "guest": "Ti", "defect": "interstitial Ti", "charge": 4, "unpaired_electrons": 0, "choice_of_charge": "A rough first look in r²SCAN tried the charges +4, +3 and +2. This one was taken as the lowest of those over part of the gap. It needn't be the stable one at a given Fermi level.", "definition": "The highest point of the lowest path that was found on which the guest can travel without end in at least one direction, counted from the defect's lowest form (a form is a relaxed local minimum), at a fixed charge and spin. As for diffusion in equilibrium, the path needn't pass through that form, though a guest that starts there has to get out of it first. The guest may take a host atom's site while that atom stays beside it (within 3.3 Å for the lowest form, unless the path has a lower one, and about 4.7 Å on the way, or 0.3 Å more in the larger cell). It leaves out the energy to form the defect, and any trapping at others.", "method": "Plane-wave PAW DFT in our DFT code, on the host's r²SCAN lattice, with the supercell fixed and all atoms free. Forms were relaxed from many starts and joined by climbing-image elastic bands, in r²SCAN at 420 eV, in 72 sites with one mean-value k-point. The search then went on from its low forms and hops in 243 sites with the Γ point. In all it took 190 relaxations and 179 bands in r²SCAN. r²SCAN's barrier is from single points on the deciding structures, at 520 eV with one mean-value k-point. HSE06's adds to each of those the change from r²SCAN to HSE06 in the 72-site cell, where both relaxed the forms and the bands. HSE06 had no search of its own. The barrier has no spin polarisation. Single points at 420 eV, with the searches' k-points, then tested the lowest form and the highest saddle against r²SCAN's triplet and, if that lay under 2.5 eV above, against a start with opposite spins. Warnings about magnetism can come from those. A charged cell has a uniform background, and no correction, which would nearly cancel in a barrier. There is no zero-point, thermal, spin–orbit or added dispersion term.", "known_errors": "Against measured barriers of interstitials, r²SCAN missed 13 in covalent semiconductors, mostly silicon, by 0.11 eV on average (at worst 0.75 too low); 5 of H, Li and He in TiO₂, SnO₂ and In₂O₃ by 0.42 eV on average (at worst 1.15 too low); and 10 loosely measured ones, most in nitrides, by 0.43 eV on average (at worst 1.15 too low). HSE06 did about as well. None was of a halogen or in HfO₂, ZrO₂ or Al₂O₃, and a measured barrier can include trapping or be along a harder direction. The search can miss a lower form or path. A second one, with other random starts and twice the effort, moved 3 of 97 barriers by over 0.1 eV. VASP, on the same structures, came within 0.02 eV of 18 r²SCAN barriers of closed-shell defects in hosts with a gap, on average, and 0.11 at worst.", "migration_barrier_eV": {"r2SCAN": 1.16, "HSE06": 1.18}, "r2SCAN_barrier_is_for_travel": "along [0 0 1]", "directions": {"about": "These are r²SCAN's as relaxed, and those by extent count from form A. Directions and planes are in the conventional cell, and stand for their equivalents, which together may span more dimensions than one path does. All but the lowest had a lighter search, and so are upper bounds.", "r2SCAN_barriers_by_extent_of_travel_eV": {"along [0 0 1]": 1.16, "in all three dimensions": 1.47}}, "path": {"about": "Structures and energies here are r²SCAN's as relaxed, before the final single points, and energies count from form A. A letter stands for all of a form's copies by symmetry, and a hop may be taken either way. Up to five of the lowest forms are listed, with those on the path. Other atoms than those named may lie well off their sites.", "forms": {"A": {"r2SCAN_energy_eV": 0.0, "is": "Ti between the sites. Nearest to the guest are 2 O at 1.74 to 1.78 Å and 1 O at 2.09 Å."}, "B": {"r2SCAN_energy_eV": 0.03, "is": "Ti between the sites. Nearest to the guest are 2 O at 1.75 Å."}, "C": {"r2SCAN_energy_eV": 0.25, "is": "Ti between the sites. Nearest to the guest are 2 O at 1.74 to 1.79 Å and 3 O at 2.05 to 2.15 Å."}, "D": {"r2SCAN_energy_eV": 0.26, "is": "Ti between the sites. Nearest to the guest are 1 O at 1.70 Å and 1 O at 2.02 Å."}, "E": {"r2SCAN_energy_eV": 0.27, "is": "Ti between the sites. Nearest to the guest are 4 O at 1.76 to 2.06 Å."}, "F": {"r2SCAN_energy_eV": 0.52, "is": "Ti between the sites. Nearest to the guest are 1 O at 1.75 Å and 4 O at 1.98 to 2.15 Å."}, "G": {"r2SCAN_energy_eV": 0.91, "is": "Ti between the sites. Nearest to the guest are 1 O at 1.70 Å and 3 O at 1.95 to 1.99 Å."}}, "hops": [{"hop": 1, "between": ["A", "F"], "largest_moves": "Ge by 1.3 Å", "r2SCAN_energies_along_it_eV": [0.0, 0.16, 0.75, 0.56, 0.52]}, {"hop": 2, "between": ["F", "G"], "largest_moves": "Ti by 1.8 Å", "r2SCAN_energies_along_it_eV": [0.52, 0.64, 1.05, 1.0, 1.04, 0.96, 0.91]}, {"hop": 3, "between": ["D", "G"], "largest_moves": "Ti by 1.6 Å", "r2SCAN_energies_along_it_eV": [0.26, 0.35, 0.39, 0.75, 1.16, 0.97, 0.91], "is_the_highest": true}, {"hop": 4, "between": ["C", "D"], "largest_moves": "Ge by 1.3 Å and Ti by 0.8 Å", "r2SCAN_energies_along_it_eV": [0.25, 0.35, 0.77, 0.32, 0.34, 0.26]}, {"hop": 5, "between": ["F", "C"], "largest_moves": "Ge by 1.3 Å", "r2SCAN_energies_along_it_eV": [0.52, 0.57, 0.84, 0.4, 0.25]}], "a_sequence_of_hops_that_repeats": [1, 2, 3, 4, 5, 1], "at_the_highest_saddle": "Nearest to the guest are 1 O at 1.69 Å and 2 O at 1.94 to 2.00 Å."}, "r2SCAN_as_relaxed_by_sites_in_the_supercell_eV": {"72": 1.15, "243": 1.16, "72, for the larger cell's form and saddle": 1.11}, "structures": {"about": "The cells are the host's r²SCAN ones. The atoms are those within 4.5 Å of the guest, in Å from it, as r²SCAN relaxed them. The saddle needn't lie beside the lowest form.", "space_group": "P3_121 (152)", "conventional_cell_ang": [[4.986, 0.0, 0.0], [-2.493, 4.318, 0.0], [0.0, 0.0, 5.677]], "supercell_ang": [[-7.48, 12.955, 0.0], [-7.48, -12.955, 0.0], [0.0, 8.637, 17.032]], "lowest_form": ["Ti 0.00 0.00 0.00", "O -1.46 -0.77 0.54", "O 0.85 0.17 1.56", "O -0.97 1.81 -0.43", "O 1.89 0.42 -1.07", "O 1.23 -1.90 -0.39", "O -0.60 -1.10 -2.02", "Ge 2.78 -1.06 -0.63", "Ge 0.21 -2.66 -1.69", "Ge 0.13 0.08 3.18", "Ge -3.23 -0.72 0.23", "Ge -2.33 1.65 -1.72", "O -1.06 1.30 3.05", "O 1.08 3.27 0.72", "Ge -0.57 3.51 0.22", "O -3.37 0.42 -1.11", "O -1.36 1.27 -3.12", "Ge -0.70 -0.25 -3.62", "Ge 2.81 1.88 -1.66", "O -0.62 -1.40 3.63", "O 3.68 -1.17 0.80", "O -0.85 -3.81 -0.99", "O 1.63 3.00 -2.17", "O 0.96 -0.05 -4.08", "O -3.91 -0.11 1.69", "O 3.81 2.12 -0.28", "O 1.22 -3.18 2.73", "O -3.74 -2.28 -0.29", "O 1.23 -3.07 -3.01"], "highest_saddle": ["Ti 0.00 0.00 0.00", "O 1.40 -0.06 -0.94", "O -1.39 1.30 -0.41", "O 0.61 -0.96 1.64", "O -1.66 -1.27 0.75", "O 0.59 2.11 0.89", "O -0.62 -1.75 -1.77", "Ge -1.08 -1.07 2.45", "Ge -0.89 2.93 0.29", "O -1.43 0.54 2.88", "Ge 1.69 -2.45 1.36", "Ge -2.61 0.95 -1.81", "Ge 2.67 1.06 -1.69", "O 1.20 -3.12 -0.12", "O -1.43 0.52 -2.99", "O 1.60 2.36 -2.09", "Ge -0.74 -1.03 -3.45", "Ge 0.12 -3.37 -1.49", "Ge -3.42 -1.36 0.26", "O -3.59 -0.28 -1.10", "O 3.64 1.26 -0.28", "O 3.27 -1.86 1.20", "Ge 1.60 3.01 2.19", "O 0.88 -0.79 -3.99", "O -0.89 3.94 -1.09", "O -1.74 3.45 1.68", "O 1.47 2.01 3.59", "O -1.11 -2.35 3.56"]}, "warnings_in_any_run_including_those_set_aside": {"cutoff_below_recommended": "The cutoff of 420 eV is below the recommended 500 eV.", "changed_orbitals": "An atom's p, d or f electrons moved to other orbitals or atoms between two SCF runs.", "changed_spin": "The magnetic moment of an atom or the cell changed by 0.2 Bohr magnetons between two SCF runs.", "neb_end_point": "The first end point is at least 0.105 eV higher than another geometry on the same side of the energy maximum, so the barrier from this end point is underestimated.", "neb_electronic_states": "The barrier may be based on energies from two different electronic states.", "barrier_in_doubt": "The path is highest at an end point, so it has no barrier, to the accuracy of force_tolerance.", "lost_moment": "An atom or the cell lost its initial magnetic moment."}, "run_times": ["a first look at one charge, with several r²SCAN relaxations side by side, in our DFT code (73 atoms): 332 s on 16 vCPUs (AMD EPYC).", "a stretch of the search, which is many r²SCAN relaxations and elastic bands, in our DFT code, 4 runs (73 to 244 atoms): 2,016 to 6,227 s each on 16 vCPUs (AMD EPYC).", "r²SCAN single point, in our DFT code, 2 runs (73 atoms): 17 to 22 s each on 16 vCPUs (AMD EPYC).", "r²SCAN single point, at the higher cutoff and on the finer mesh, in our DFT code, 4 runs (244 atoms): 76 to 98 s each on 16 vCPUs (AMD EPYC).", "relaxations in r²SCAN and then in HSE06, in our DFT code, 2 runs (73 atoms): 69 to 75 s each on 16 vCPUs (AMD EPYC).", "elastic bands in r²SCAN and then in HSE06, with their ends' relaxations, in our DFT code, 2 runs (73 atoms): 303 to 347 s each on 16 vCPUs (AMD EPYC).", "HSE06 single point, in our DFT code (73 atoms): 53 s on 16 vCPUs (AMD EPYC).", "r²SCAN single points that test a closed shell against spin-polarised states, in our DFT code, 3 runs (73 to 244 atoms): 46 to 350 s each on 16 vCPUs (AMD EPYC)."]}